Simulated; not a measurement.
{"formula": "Tl2O3", "space_group": "Ia-3", "property": "relaxed structure and ground state", "method": {"name": "MS2", "program": "VASP 6.6.1", "in_general": "The crystal is relaxed with density functional theory in VASP, a plane-wave PAW code, using MS2, a meta-GGA functional, with spin. DFT starts from a learned potential's guess (PET-MAD or PET-OMat) where that lies near the starting structure, and from the starting structure too where the guess goes far. A few collinear magnetic orders are tried wherever a moment survives, and the relaxation keeps the starting symmetry unless such an order lowers it. All this is at 0 K, for perfectly ordered crystals, without zero-point energy, spin–orbit coupling, a Hubbard U or long-range dispersion forces. VASP gives the energies, forces and stresses, and our own optimiser moves the atoms and the cell, with the stress corrected for the finite cutoff. In our tests, runs on one structure settled in states up to 0.17 eV per atom apart, and volumes were up to 8% too small."}, "structure": {"cell": {"a": 10.613}, "sites": [["Tl", "8a", 0, 0, 0], ["Tl", "24d", 0.2836, 0, 0.25], ["O", "48e", 0.0957, 0.1387, 0.633]], "relaxed_in": "MS2", "starting_structure": "a measured one from the Crystallography Open Database", "before_relaxation": {"space_group": "Ia-3", "cell": {"a": 10.536}, "sites": [["Tl", "8a", 0, 0, 0], ["Tl", "24d", 0.2843, 0, 0.25], ["O", "48e", 0.1069, 0.1482, 0.6397]]}}, "values": {"volume_Å3_per_atom": 14.94, "density_g_per_cm3": 10.15, "formation_energy_eV_per_atom": -0.679, "band_gap_eV": 0.0, "magnetic_order": "none"}, "measured": ["Measured at an unlisted temperature: a = 10.536 Å (Berastegui et al., Solid State Sciences 6, 433, 2004; COD 1535188). The relaxed volume is 2.2% larger. In the measured cell, the relaxed fractional coordinates put every atom within 0.17 Å of its measured place. One Tl atom's 6 nearest O in the measured crystal lie at a mean of 2.42 Å, and in the relaxed one the same atoms lie at a mean of 2.28 Å. Either the calculation or the measurement may be at fault, since published coordinates are often much less sure than the cell."], "notes_on_the_results": {"notes": ["Relaxed Tl₂O₃: space group Ia-3, 40 atoms in the primitive cell, 14.94 Å³ per atom, 10.15 g/cm³", "Neighbours: Tl1 has 6 O at 2.28 Å [TlO₆ octahedron, angles 81 to 99°]. Tl2 has 6 O (2 at 2.23 and 4 at 2.31 Å). O has 4 Tl (1 at 2.23, 1 at 2.28 and 2 at 2.31 Å). The shortest Tl–Tl distance is 3.51 Å.", "DFT ends in this structure both from the starting structure and from a learned potential's guess.", "Formation energy: −0.679 eV per atom, from hcp Tl (space group P6_3/mmc) and O₂ molecules.", "Magnetism: no moments survive from a start with parallel spins.", "Band gap (MS2): none, or under 0.05 eV, as the valence and conduction bands touch or nearly do. The density of states at the Fermi level, averaged over about 0.1 eV, is 0.07 per eV per atom."]}, "run_times": {"this_calculation": ["The learned potential PET-MAD, first guess at the structure, which DFT may not use (40 atoms): 13 s on 4 vCPUs (Intel Xeon).", "VASP, MS2 single point, 2 runs (40 atoms, 2×2×2 k-mesh, spin-polarised, light settings): 20 to 22 min each on 4 vCPUs (AMD EPYC).", "VASP, MS2 single point (40 atoms, 5×5×5 k-mesh): 9.6 min on 16 vCPUs (AMD EPYC).", "The learned potential PET-OMat, finite-difference Hessian to precondition DFT's relaxation, 2 runs (40 atoms): 9 to 10 s each on 4 vCPUs (AMD EPYC).", "VASP, MS2 relaxation, 2 runs (40 atoms): 14 min (3×3×3 k-mesh, 5 steps) and 17 min (32 k-points, 3 steps) on 16 vCPUs.", "VASP, MS2 single point with band energies (40 atoms, 5×5×5 k-mesh, bands at 21 k-points): 27 min on 16 vCPUs (AMD EPYC).", "Together these used 21 vCPU-hours."]}}